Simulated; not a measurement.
{"reaction": "[Ni(H₂O)₆]²⁺ + C₆H₁₂NO₄⁻ ⇌ [Ni(C₆H₁₂NO₄)(H₂O)₂]⁺ + 4 H₂O", "what": "Binding of C₆H₁₂NO₄⁻, to give Ni(II) with 1 × bicinate, at a net charge of +1", "ligand": {"name": "bicinate", "as_a_neutral_molecule": "C₆H₁₃NO₄", "SMILES_without_its_movable_protons,_and_with_its_donors_numbered": "[N:1](CC[O-:4])(CC[O-:5])CC([O-:2])=[O:3]"}, "about": "An equilibrium in water at 25 °C and infinite dilution, of the sort that decides what wet etches, cleans and polishes dissolve and keep in solution. A complex here has one central atom, and is given in its lowest form found, with whatever number of bound waters that has. Ions and ligands are crossed to fill series, so many of these species would really precipitate, polymerise or react further, or form too slowly to be seen, and none of that is considered.", "series": ["Binding of C₆H₁₂NO₄⁻, to give M(II) with 1 × bicinate, at a net charge of +1", "Binding of L, with a charge of −1, to give Ni(II) with 1 × L, at a net charge of +1", "Binding of C₆H₁₂NO₄⁻, to give Ni(II) with n × bicinate, at a net charge of +2 − n"], "method": {"solvent": "There are two models of the water, both inside a continuum. The fuller one gives each solute 12 explicit outer waters, beyond any that are bound to its centre. The other has no outer waters. The continuum has no hydrogen bonds, and hydrates small or highly charged ions too weakly, so without outer waters a reaction that neutralises charge is often too favourable by many powers of ten.", "structures": "The learned potential OrbMol-v2, with a cheap continuum and corrections from DFT, searched the number of bound waters, the donors, the protons' places, the shape and the conformation. The lowest forms were then relaxed in B3LYP-D4 by PySCF, in C-PCM water with SMD's radii, with def2-SVP on H to F, def2-TZVP on heavier atoms (less the main groups' f functions), and diffuse functions on N, chalcogens and halogens. They were ranked by their free energy in ωB97M-V, the main method, less 8 kJ/mol for each bound water, which is our estimate of its gain from outer waters. The lowest was given outer waters, as were any close second and any likely form with one or two more bound waters, which may last only among outer ones. The lowest of those was then taken, by that method and the potential's vibrations, or by DFT's own where those were in doubt. It's used in every method. The model with no outer waters uses the form from which that cluster was begun, which needn't be its own lowest. Except under its clusters, a species is described below as it is with no outer waters.", "outer_waters": "The learned potential searched about 250 arrangements of the outer waters on that form, and B3LYP-D4 relaxed the whole of the likeliest cluster in which the solute keeps its protons and ligands. Its vibrations are from one-sided differences of DFT's forces, less the potential's estimate of their anharmonic error. A solute X has the chemical potential of X(H₂O)₁₂, less that of (H₂O)₁₂ at a twelfth of the liquid's concentration. One minimum so stands for the liquid's many arrangements. Bound waters may come off as it relaxes, which leaves more than 12 outer ones, and those further ones are subtracted at water's own chemical potential. The solute's conformation isn't searched again among the waters, so it may keep an inner hydrogen bond that they would really open. A free ligand, or an ion with only water's ligands, usually has the mean of two or three independent searches. Any CCSD(T) value with outer waters is ωB97M-V's, plus what CCSD(T) changes in the reaction without them, in which each proton is for this counted as H₃O⁺ less H₂O. There is none if a species has another form among the waters.", "free_energies": "All methods share the terms for nuclear motion: a rigid rotor with B3LYP-D4's unscaled harmonic vibrations, from differences of its forces, with Grimme's free-rotor entropy for modes under about 100 cm⁻¹. Small imaginary wavenumbers, which waters' nearly free turns often give, count as real. The terms include the spin's multiplicity and the symmetry number, which for a complex and its clusters is that of its donors on the nearest ideal polyhedron, halved if it's chiral and its ligand isn't. A linear complex has the whole molecule's, if that is larger. Other forms, conformers and orbital degeneracy aren't counted. Solutes are at 1 mol/L, and water is the pure liquid.", "energies": "Final energies are single points by PySCF, in the def2-TZVPD basis with density fitting, in SMD's continuum of water at 25 °C, with SMD18's radii for Br and I and at least 2 Å for each metal. Elements past Kr have def2's scalar-relativistic core potentials, and there is no other relativity, no spin–orbit coupling and no counterpoise correction. The second continuum is C-PCM, with 1.2 times the van der Waals radii (1.32 Å for H, and at least 2.4 Å for metals) and no surface tensions. The values in a vacuum are on the same structures. There most ions with two or more negative charges don't bind their last electrons, which only the basis holds in. Open shells are unrestricted. Several fillings of the centre's open shell were tried where its levels lie close. ", "water": "With outer waters, a water molecule's chemical potential is the step from (H₂O)₁₂ to (H₂O)₁₃, by the means of about 16 searches of each. Without them, it's that of one molecule in the continuum, at 55.34 mol/L.", "properties": "Charges, spins and Wiberg's bond orders are of ωB97M-V's orbitals in SMD, in intrinsic atomic orbitals that are built on the free atoms' Hartree–Fock orbitals. The frontier levels are that calculation's too, where the lowest empty one is often a diffuse state, and the dipole is about the centre of mass.", "tests": "Of 464 species that were searched again with twice the starts, 13 came out over 14 kJ/mol lower with outer waters, which is 2.5 powers of ten in a constant, and 13 as much higher. The largest fall was 25 kJ/mol. Of 925 searches of outer waters on ions that had several, 1 ended over 25 kJ/mol above their middle one, or the lower of two. Such a stray is left out, but wouldn't be noticed in a complex with a ligand, which nearly always has only one. In 189 reactions with no outer waters, ωB97M-V/def2-QZVPPD was 2.9 kJ/mol from the main method on average (4.2% of their free energies' mean size). In 189 reactions with no outer waters, ωB97M-V by Psi4 was 0.9 kJ/mol from the main method on average (1.3% of their free energies' mean size).", "runs": "The runs below include those on rival forms, whose warnings needn't apply to the forms that are used."}, "results": [{"model": "with 12 outer waters", "equation": "[Ni(H₂O)₆]²⁺ + C₆H₁₂NO₄⁻ ⇌ [Ni(C₆H₁₂NO₄)(H₂O)₂]⁺ + 4 H₂O", "known_error": "Against 553 binding constants that were measured, or follow from measured constants, ωB97M-V's values with 12 outer waters were 2.5 powers of ten off on average (50% of their mean size), with a mean error of +1.8. The other methods' average misses were: PBE0-D3(BJ) 3.3, r²SCAN-D4 2.9, CCSD(T) 2.5 (on 131). Between like-charged cases that differ only in the ion or the ligand, the 2741 changes were off by 67% of their measured mean size, and 92% of the 1754 of a power of ten or more had the right sign. Within one oxidation state, the 2708 changes were off by 67% of their measured mean size, and 92% of the 1736 of a power of ten or more had the right sign. The check of ωB97M-V, whose marks were 2 powers of ten, 50% and 85%, was missed. For the 80 with a ligand that we class, like this one, as binding by three or more donors, the mean error was +6.2, with a standard deviation of 4.0. For the 137 with this case's charges, the mean error was +1.3, with a standard deviation of 2.0. For the 43 with this ion, the mean error was +3.4, with a standard deviation of 2.5. Too few have this ligand to give an error for those.", "scatter": "Independent searches of one solute's outer waters scatter by about 6 kJ/mol, which here is a standard deviation of about 1.3 in the value.", "log₁₀ K of binding": {"ωB97M-V": 11.1, "PBE0-D3(BJ)": 12.4, "r²SCAN-D4": 12.0}, "agreement": "The 3 methods agree in sign, and span 1.3, or 12% of ωB97M-V's value. They share the structures and the model of the water, whose errors aren't in that spread."}, {"model": "with no outer waters", "equation": "[Ni(H₂O)₆]²⁺ + C₆H₁₂NO₄⁻ ⇌ [Ni(C₆H₁₂NO₄)(H₂O)₂]⁺ + 4 H₂O", "known_error": "Against 553 binding constants that were measured, or follow from measured constants, ωB97M-V's values with no outer waters were 9.3 powers of ten off on average (185% of their mean size), with a mean error of +9.3. The other methods' average misses were: PBE0-D3(BJ) 10.0, r²SCAN-D4 10.1, LC-ωPBE-D3(BJ) 10.4, CCSD(T) 9.1 (on 188). Between like-charged cases that differ only in the ion or the ligand, the 2741 changes were off by 121% of their measured mean size, and 93% of the 1754 of a power of ten or more had the right sign. Within one oxidation state, the 2708 changes were off by 120% of their measured mean size, and 93% of the 1736 of a power of ten or more had the right sign. The check of ωB97M-V, whose marks were 2 powers of ten, 50% and 85%, was missed. For the 80 with a ligand that we class, like this one, as binding by three or more donors, the mean error was +16.8, with a standard deviation of 9.9. For the 137 with this case's charges, the mean error was +7.7, with a standard deviation of 4.2. For the 43 with this ion, the mean error was +9.3, with a standard deviation of 5.4. Too few have this ligand to give an error for those.", "log₁₀ K of binding": {"ωB97M-V": 18.8, "PBE0-D3(BJ)": 18.2, "r²SCAN-D4": 18.0, "LC-ωPBE-D3(BJ)": 21.3}, "agreement": "The 4 methods agree in sign, and span 3.3, or 18% of ωB97M-V's value. They share the structures and the model of the water, whose errors aren't in that spread.", "in_another_continuum": {"ωB97M-V in C-PCM": 21.5}}], "free_energy's_parts_kJ_per_mol": {"ωB97M-V energy in a vacuum": -739.1, "ωB97M-V SMD solvation": 696.6, "B3LYP-D4 nuclear motion, with spin and symmetry": -65.0, "total with no outer waters": -107.5, "ωB97M-V change to the model with outer waters": 44.3, "total with 12 outer waters": -63.2}, "species": [{"species": "[Ni(H₂O)₆]²⁺", "spin": "triplet", "spins_tried": ["triplet"], "ωB97M-V_⟨S²⟩": 2.003, "coordination_number": 6, "shape": "octahedral", "bonds_to_the_centre": [{"donor": "H₂O", "B3LYP-D4_lengths_Å": [2.083, 2.084, 2.085, 2.086, 2.086, 2.088], "ωB97M-V_bond_orders": [0.17, 0.17, 0.17, 0.17, 0.17, 0.16]}], "ωB97M-V_charges_e": {"Ni": 1.42, "H₂O, on average": 0.1}, "ωB97M-V_spin_on_the_centre": 1.78, "most_positive_proton": {"on": "O", "ωB97M-V_charge_e": 0.436, "B3LYP-D4_bond_length_Å": 0.972}, "ωB97M-V_levels_eV": {"highest filled": -11.33, "lowest empty": 0.349}, "ωB97M-V_dipole_D": 3.65, "ωB97M-V_SMD_solvation_energy_kJ_per_mol": -916.6, "B3LYP-D4_zero_point_energy_kJ_per_mol": 390.5, "B3LYP-D4_symmetric_stretch_of_the_bonds_to_the_centre_cm⁻¹": 361, "symmetry_number": 24, "searched": {"relaxations by the learned potential": 264, "constitutions ranked by DFT": 7, "forms that DFT began to relax": 5}, "its_clusters_with_outer_waters": [{"hydrogen_bonds_given_to_the_outer_waters": 12, "hydrogen_bonds_taken_from_them": 6, "ωB97M-V_charge_on_them_e": 0.51, "B3LYP-D4_bonds_to_the_centre_Å": {"H₂O": [2.1, 2.103, 2.104, 2.112, 2.113, 2.114]}, "ωB97M-V_chemical_potential_less_that_with_no_outer_waters_kJ_per_mol": -19.2}, {"hydrogen_bonds_given_to_the_outer_waters": 12, "hydrogen_bonds_taken_from_them": 5, "ωB97M-V_charge_on_them_e": 0.55, "B3LYP-D4_bonds_to_the_centre_Å": {"H₂O": [2.098, 2.099, 2.101, 2.102, 2.119, 2.124]}, "ωB97M-V_chemical_potential_less_that_with_no_outer_waters_kJ_per_mol": -19.9}, {"hydrogen_bonds_given_to_the_outer_waters": 12, "hydrogen_bonds_taken_from_them": 5, "ωB97M-V_charge_on_them_e": 0.56, "B3LYP-D4_bonds_to_the_centre_Å": {"H₂O": [2.079, 2.094, 2.108, 2.108, 2.121, 2.14]}, "ωB97M-V_chemical_potential_less_that_with_no_outer_waters_kJ_per_mol": -19.3}]}, {"species": "C₆H₁₂NO₄⁻", "spin": "singlet", "the_ligands'_movable_protons_are_on": {"alcohol O": 2}, "most_positive_proton": {"on": "O", "ωB97M-V_charge_e": 0.372, "B3LYP-D4_bond_length_Å": 0.985}, "ωB97M-V_most_negative_donor's_charge_e": -0.76, "ωB97M-V_levels_eV": {"highest filled": -7.805, "lowest empty": 1.123}, "ωB97M-V_dipole_D": 12.23, "ωB97M-V_SMD_solvation_energy_kJ_per_mol": -266.5, "B3LYP-D4_zero_point_energy_kJ_per_mol": 498.7, "symmetry_number": 1, "searched": {"relaxations by the learned potential": 440, "constitutions ranked by DFT": 7, "forms that DFT began to relax": 13}, "its_clusters_with_outer_waters": [{"hydrogen_bonds_given_to_the_outer_waters": 0, "hydrogen_bonds_taken_from_them": 7, "ωB97M-V_charge_on_them_e": -0.53, "ωB97M-V_chemical_potential_less_that_with_no_outer_waters_kJ_per_mol": -14.4}, {"hydrogen_bonds_given_to_the_outer_waters": 0, "hydrogen_bonds_taken_from_them": 7, "ωB97M-V_charge_on_them_e": -0.47, "ωB97M-V_chemical_potential_less_that_with_no_outer_waters_kJ_per_mol": -15.6}, {"hydrogen_bonds_given_to_the_outer_waters": 0, "hydrogen_bonds_taken_from_them": 7, "ωB97M-V_charge_on_them_e": -0.48, "ωB97M-V_chemical_potential_less_that_with_no_outer_waters_kJ_per_mol": -11.0}]}, {"species": "[Ni(C₆H₁₂NO₄)(H₂O)₂]⁺", "spin": "triplet", "spins_tried": ["triplet"], "ωB97M-V_⟨S²⟩": 2.003, "coordination_number": 6, "shape": "octahedral", "opposite_each_other": ["H₂O and amine N of C₆H₁₂NO₄", "H₂O and carboxyl O of C₆H₁₂NO₄", "alcohol OH of C₆H₁₂NO₄ and alcohol OH of C₆H₁₂NO₄"], "bonds_to_the_centre": [{"donor": "carboxyl O of C₆H₁₂NO₄", "B3LYP-D4_lengths_Å": [2.013], "ωB97M-V_bond_orders": [0.22]}, {"donor": "amine N of C₆H₁₂NO₄", "B3LYP-D4_lengths_Å": [2.092], "ωB97M-V_bond_orders": [0.21]}, {"donor": "alcohol OH of C₆H₁₂NO₄", "B3LYP-D4_lengths_Å": [2.118, 2.118], "ωB97M-V_bond_orders": [0.15, 0.15]}, {"donor": "H₂O", "B3LYP-D4_lengths_Å": [2.087, 2.118], "ωB97M-V_bond_orders": [0.16, 0.14]}], "ωB97M-V_charges_e": {"Ni": 1.36, "C₆H₁₂NO₄": -0.54, "H₂O, on average": 0.09}, "ωB97M-V_spin_on_the_centre": 1.74, "the_ligands'_movable_protons_are_on": {"alcohol O, bound to the centre": 2}, "most_positive_proton": {"on": "O", "ωB97M-V_charge_e": 0.435, "B3LYP-D4_bond_length_Å": 0.971}, "ωB97M-V_levels_eV": {"highest filled": -9.412, "lowest empty": 0.598}, "ωB97M-V_dipole_D": 15.04, "ωB97M-V_SMD_solvation_energy_kJ_per_mol": -363.3, "B3LYP-D4_zero_point_energy_kJ_per_mol": 640.5, "symmetry_number": 1, "searched": {"relaxations by the learned potential": 264, "constitutions ranked by DFT": 32, "forms that DFT began to relax": 9}, "other_forms": [{"form": "[Ni(C₆H₁₂NO₄)(H₂O)₃]⁺", "spin": "triplet", "shape": "octahedral", "donors": {"amine N of C₆H₁₂NO₄": 1, "alcohol OH of C₆H₁₂NO₄": 1, "carboxyl O of C₆H₁₂NO₄": 1, "H₂O": 3}, "the_ligands'_movable_protons_are_on": {"alcohol O": 1, "alcohol O, bound to the centre": 1}, "free_energy_above_it_with_no_outer_waters_kJ_per_mol": {"ωB97M-V": 11.0, "PBE0-D3(BJ)": 8.6, "r²SCAN-D4": 5.5, "LC-ωPBE-D3(BJ)": 15.9}}], "B3LYP-D4_harmonic_wavenumbers_cm⁻¹": "52 87 98 107 136 140 152 153 166 170 179 214 246 252 272 292 298 326 336 349 369 399 409 428 441 457 486 522 553 564 581 601 608 728 836 869 894 916 934 978 1005 1045 1051 1068 1069 1125 1160 1196 1224 1252 1278 1282 1309 1313 1335 1372 1387 1403 1428 1437 1448 1449 1467 1477 1482 1574 1579 1624 3046 3048 3065 3067 3078 3119 3121 3129 3133 3135 3749 3754 3776 3777 3824 3832", "B3LYP-D4_atoms_Å": "Ni 0.000 0.000 0.000; N 1.991 -0.457 -0.450; C 2.492 0.733 -1.176; C 1.513 1.144 -2.262; O 0.214 1.311 -1.650; C 2.629 -0.663 0.870; C 1.786 -1.588 1.732; O 0.445 -1.051 1.784; C 2.000 -1.681 -1.286; C 0.611 -2.259 -1.574; O -0.402 -1.641 -1.094; O 0.539 -3.294 -2.260; H 2.604 1.547 -0.448; H 3.479 0.539 -1.629; H 1.834 2.095 -2.714; H 1.442 0.384 -3.054; H 2.720 0.317 1.356; H 3.642 -1.088 0.763; H 1.749 -2.607 1.319; H 2.205 -1.635 2.748; H 2.483 -1.481 -2.253; H 2.597 -2.469 -0.806; O 0.398 1.726 1.162; O -2.039 0.331 0.298; H -0.478 1.289 -2.329; H -0.177 -1.743 2.060; H 0.129 1.638 2.090; H -0.042 2.527 0.837; H -2.278 0.699 1.165; H -2.586 -0.466 0.196", "forms_compared_with_outer_waters": {"about": "Each is from its own search, and as DFT left it. Their free energies are by ωB97M-V and the learned potential's vibrations, and are unsure by about 10 kJ/mol. ", "forms": [{"form": "[Ni(C₆H₁₂NO₄)(H₂O)₂]⁺", "spin": "triplet", "shape": "octahedral", "donors": {"amine N of C₆H₁₂NO₄": 1, "alcohol OH of C₆H₁₂NO₄": 2, "carboxyl O of C₆H₁₂NO₄": 1, "H₂O": 2}, "the_ligands'_movable_protons_are_on": {"alcohol O, bound to the centre": 2}, "free_energy_kJ_per_mol": 0}, {"form": "[Ni(C₆H₁₂NO₄)(H₂O)₃]⁺", "spin": "triplet", "shape": "octahedral", "donors": {"amine N of C₆H₁₂NO₄": 1, "alcohol OH of C₆H₁₂NO₄": 1, "carboxyl O of C₆H₁₂NO₄": 1, "H₂O": 3}, "the_ligands'_movable_protons_are_on": {"alcohol O": 1, "alcohol O, bound to the centre": 1}, "free_energy_kJ_per_mol": 7}]}, "its_clusters_with_outer_waters": [{"hydrogen_bonds_given_to_the_outer_waters": 6, "hydrogen_bonds_taken_from_them": 5, "ωB97M-V_charge_on_them_e": 0.21, "B3LYP-D4_bonds_to_the_centre_Å": {"carboxyl O of C₆H₁₂NO₄": [2.061], "amine N of C₆H₁₂NO₄": [2.105], "alcohol OH of C₆H₁₂NO₄": [2.106, 2.137], "H₂O": [2.086, 2.108]}, "ωB97M-V_chemical_potential_less_that_with_no_outer_waters_kJ_per_mol": -24.9}], "the_first_cluster's_B3LYP-D4_atoms_Å": "Ni 0.000 0.000 0.000; N 2.009 -0.375 -0.505; C 2.356 0.723 -1.436; C 1.277 0.871 -2.499; O 0.008 1.013 -1.846; C 2.723 -0.316 0.791; C 2.021 -1.187 1.821; O 0.635 -0.803 1.876; C 2.109 -1.705 -1.143; C 0.777 -2.429 -1.311; O -0.278 -1.842 -0.880; O 0.782 -3.545 -1.862; H 2.430 1.649 -0.851; H 3.331 0.542 -1.920; H 1.489 1.759 -3.114; H 1.252 -0.008 -3.164; H 2.723 0.729 1.127; H 3.772 -0.643 0.685; H 2.088 -2.254 1.560; H 2.490 -1.041 2.806; H 2.562 -1.621 -2.142; H 2.773 -2.364 -0.566; O 0.296 1.927 0.801; O -2.027 0.066 0.490; H -0.736 0.846 -2.494; H 0.082 -1.543 2.266; H 0.318 1.899 1.785; H -0.482 2.500 0.590; H -2.214 0.577 1.326; H -2.330 -0.863 0.646; O -2.427 -2.625 0.676; H -1.665 -2.624 0.057; H -3.206 -2.876 0.125; O -2.456 1.605 2.636; H -1.608 1.555 3.133; H -3.181 1.381 3.266; O 0.129 1.362 3.492; H 0.748 1.565 4.232; H 0.386 0.489 3.125; O -2.065 0.621 -3.453; H -2.219 -0.349 -3.352; H -2.685 1.028 -2.804; O -4.376 -3.103 -1.208; H -3.749 -2.685 -1.851; H -5.129 -2.495 -1.155; O -3.400 1.650 -1.272; H -4.360 1.591 -1.149; H -3.010 0.978 -0.662; O -2.377 -2.027 -2.758; H -1.698 -1.922 -2.054; H -2.027 -2.786 -3.282; O -2.035 3.392 0.526; H -2.545 2.951 -0.186; H -2.320 2.915 1.336; O 1.811 2.024 5.573; H 1.834 1.359 6.279; H 2.739 2.122 5.304; O -0.869 -2.716 2.900; H -1.309 -2.404 3.705; H -1.580 -2.786 2.221; O -1.044 -4.199 -3.811; H -0.401 -4.058 -3.074; H -1.483 -5.038 -3.605; O -4.578 1.001 4.295; H -4.833 0.066 4.242; H -4.403 1.151 5.237"}], "run_times": ["a search by a learned potential (OrbMol-v2, with a cheap continuum), with single points by B3LYP-D4 in C-PCM water in PySCF, 2 runs (3 to 19 atoms): 18 to 114 s each on 8 vCPUs (AMD EPYC, Intel Xeon).", "relaxation of the likeliest forms by B3LYP-D4 in C-PCM water, in PySCF, 3 runs (19 to 23 atoms): 225 to 481 s each on 8 vCPUs (AMD EPYC, Intel Xeon).", "a search by a learned potential (OrbMol-v2, with a cheap continuum), with single points and forces by B3LYP-D4 in C-PCM water in PySCF (19 atoms): 189 s on 8 vCPUs (AMD EPYC).", "relaxation of the likeliest forms by B3LYP-D4 in C-PCM water, in PySCF (3 atoms): 17 s on 4 vCPUs (AMD EPYC).", "vibrations by B3LYP-D4 in C-PCM water, in PySCF (3 atoms): 5 s on 4 vCPUs (AMD EPYC).", "def2-TZVPD single points in PySCF, in four functionals in SMD water, and in ωB97M-V also in C-PCM and a vacuum, 7 runs (3 to 23 atoms): 11 to 1,092 s each on 4 vCPUs (AMD EPYC).", "vibrations by B3LYP-D4 in C-PCM water, in PySCF, 2 runs (19 to 23 atoms): 258 to 516 s each on 16 vCPUs (AMD EPYC).", "a search of outer waters by a learned potential (OrbMol-v2, with a cheap continuum), 8 runs (55 to 69 atoms): 633 to 2,126 s each on 32 vCPUs (AMD EPYC, Intel Xeon).", "relaxation with outer waters by B3LYP-D4 in C-PCM water, in PySCF, 6 runs (55 to 59 atoms): 736 to 1,260 s each on 16 vCPUs (AMD EPYC, Intel Xeon).", "vibrations with outer waters by B3LYP-D4 in C-PCM water, in PySCF, 21 runs (55 to 66 atoms): 1,627 to 6,458 s each on 32 vCPUs (AMD EPYC, Intel Xeon).", "def2-TZVPD single points in PySCF, in three functionals in SMD water, 3 runs (55 atoms): 1,381 to 1,486 s each on 16 vCPUs (AMD EPYC, Intel Xeon).", "a search by a learned potential (OrbMol-v2, with a cheap continuum), with single points by B3LYP-D4 in C-PCM water in PySCF (23 atoms): 289 s on 16 vCPUs (AMD EPYC).", "a search by a learned potential (OrbMol-v2, with a cheap continuum), with single points and forces by B3LYP-D4 in C-PCM water in PySCF, 2 runs (23 to 39 atoms): 237 to 2,167 s each on 16 vCPUs (AMD EPYC).", "def2-TZVPD single points in PySCF, in three functionals in SMD water, 5 runs (59 to 69 atoms): 695 to 2,360 s each on 32 vCPUs (AMD EPYC, Intel Xeon).", "relaxation of the likeliest forms by B3LYP-D4 in C-PCM water, in PySCF (33 atoms): 1,508 s on 16 vCPUs (AMD EPYC).", "def2-TZVPD single points in PySCF, in four functionals in SMD water, and in ωB97M-V also in C-PCM and a vacuum, 4 runs (30 to 33 atoms): 1,180 to 2,056 s each on 8 vCPUs (AMD EPYC, Intel Xeon).", "vibrations by B3LYP-D4 in C-PCM water, in PySCF, 2 runs (30 to 33 atoms): 840 to 1,307 s each on 32 vCPUs (AMD EPYC).", "relaxation with outer waters by B3LYP-D4 in C-PCM water, in PySCF, 2 runs (66 to 69 atoms): 1,374 to 1,633 s each on 32 vCPUs (AMD EPYC)."]}